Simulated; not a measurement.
{"formula": "Mn3O4F2", "space_group": "P-1", "property": "relaxed structure and formation energy", "method": {"name": "r²SCAN+U (U = 1.7 eV on Mn)", "program": "dft", "known_error": "On oxides and halides with a U in our tests, it missed measured formation enthalpies by 0.03 eV per atom and volumes by 1% on average. Its competing phases and elements may have used any of our builds. Put on one zero, their energies agreed within 0.13 meV per atom in nine of ten, but about one magnetic run in fifty ended in another state."}, "notes": ["A learned potential took the relaxation's first steps, and DFT finished it. No distortion of lower symmetry was looked for, except any that an order of spins or orbitals brings, so the crystal may be unstable against one.", "The hull is built from a list of measured and predicted phases of these elements, in the same method. Most of those were relaxed by a learned potential and then loosely by DFT, which in a few left the potential's cell as it was.", "The energies of the metals with a U, and of O₂, F₂ and Cl₂, each have a shift that is fitted to measured formation enthalpies.", "In our tests on fluorides of Cr and Co, the method favoured the metal's higher valence by about 0.2 eV per metal atom, which bears on the energy above the hull.", "A label such as Mn1 counts that element's sites, in the structure's order.", "The formation energy is relative to Mn's fitted energy, O₂'s fitted energy and F₂'s fitted energy.", "The relaxed crystal is itself among the listed phases, one from the Materials Project.", "r²SCAN+U can choose the wrong magnetic order, or give one to a crystal that really has none."], "caution": "Some of these results are doubtful; see the notes after them.", "values": {"formation_energy_eV_per_atom": -2.167, "energy_above_hull_meV_per_atom": 42, "band_gap_eV": 0.0, "states_at_fermi_level_per_eV_per_atom": 0.02, "unenhanced_sommerfeld_coefficient_mJ_per_K2_per_mol_of_atoms": 0.06, "density_g_per_cm3": 4.76, "volume_Å3_per_atom": 10.33, "magnetic_order": "ferromagnetic", "kind_of_order_is_decided_in_this_method": false, "net_moment_μB_per_formula_unit": 11.0, "dimensions_of_bonding": 3, "is_polar": false, "nearest_neighbours_Å": {"Mn–O": 1.81, "Mn–F": 1.96}, "neighbours": {"Mn1, Mn2 and Mn4": "4 O at 1.90 to 2.01 Å and 2 F at 2.05 to 2.21 Å [MnO₄F₂ octahedron, uneven bonds, angles 74 to 108°]", "Mn3": "4 O (1 at 1.81, 1 at 1.84 and 2 at 1.91 Å) and 2 F at 1.96 and 1.97 Å [MnO₄F₂ octahedron, angles 80 to 102°]", "O1, O2, O3 and O4": "3 Mn at 1.81 to 2.01 Å", "F1": "3 Mn (1 at 1.97, 1 at 2.05 and 1 at 2.21 Å)", "F2": "3 Mn (1 at 1.96, 1 at 2.06 and 1 at 2.11 Å)"}, "shortest_distances_of_other_pairs_Å": {"Mn–Mn": 2.83}, "lowest_mixture_of_other_formulas": [{"formula": "MnO2", "space_group": "P4_2/mnm", "share_of_atoms": 0.667, "formation_energy_eV_per_atom": -1.836, "structure_is_from": "the Materials Project"}, {"formula": "MnF2", "space_group": "P4_2/mnm", "share_of_atoms": 0.333, "formation_energy_eV_per_atom": -2.953, "structure_is_from": "the Materials Project"}], "energy_above_that_mixture_meV_per_atom": 42}, "structure": {"cell": {"a": 5.41, "b": 5.436, "c": 7.089, "alpha": 74.11, "beta": 72.48, "gamma": 72.82}, "sites": [["Mn", "1a", 0, 0, 0], ["Mn", "1b", 0, 0, 0.5], ["Mn", "2i", 0.3534, 0.3544, 0.1721], ["Mn", "2i", 0.3577, 0.2947, 0.6594], ["O", "2i", 0.1081, 0.0874, 0.7094], ["O", "2i", 0.312, 0.6938, -0.0003], ["O", "2i", 0.3531, 1.0077, 0.3276], ["O", "2i", 0.4374, 0.4577, 0.363], ["F", "2i", 0.024, 0.5955, 0.6826], ["F", "2i", 0.2366, 0.2468, 0.9768]], "relaxed_in": "r²SCAN+U (U = 1.7 eV on Mn)", "before_relaxation": {"source": "a calculated one from the Materials Project", "space_group": "P-1", "cell": {"a": 5.518, "b": 5.574, "c": 7.21, "alpha": 72.81, "beta": 72.53, "gamma": 72.1}, "sites": [["Mn", "1a", 0, 0, 0], ["Mn", "1b", 0, 0, 0.5], ["Mn", "2i", 0.3554, 0.3469, 0.172], ["Mn", "2i", 0.3559, 0.3018, 0.6577], ["O", "2i", 0.107, 0.097, 0.7047], ["O", "2i", 0.3061, 0.6922, 0.0013], ["O", "2i", 0.3548, 0.9935, 0.3262], ["O", "2i", 0.442, 0.4442, 0.3707], ["F", "2i", 0.027, 0.6057, 0.6823], ["F", "2i", 0.2438, 0.242, 0.9663]]}}, "notes_on_the_results": {"notes": ["The states at the Fermi level are averaged over about 0.1 eV. Its bands overlap so little that this average may be what gives it most of them, so they and the Sommerfeld coefficient are only rough.", "Through its 4 O and 2 F, each Mn shares edges with 2 Mn, and corners with 8 Mn (Mn–O/F–Mn 121 to 138°).", "Another structure of this formula, one from the Materials Project in space group P-1 too but with its atoms arranged differently, lies 6 meV per atom below the crystal. That structure has a formation energy of −2.172 eV per atom and 10.2 Å³ per atom, and is listed with 18 atoms in its primitive cell. On its own mesh of k-points, that structure's gap is 1.4 eV in r²SCAN+U (a full calculation may find another magnetic order, and a gap that differs by about 1 eV).", "The gap depends on the magnetic order: on the k-points of the final runs in r²SCAN+U, an order with opposed spins at +14.5 meV per Mn has a gap of about 0.7 eV, where the given order has none.", "Occupations of the d shells' natural orbitals, out of 1 for each spin, with U = 1.7 eV on Mn: Mn1, majority 1.00, 0.99 × 2, 0.95, 0.51 and minority 0.22, 0.12, 0.09, 0.05 × 2; Mn2, majority 1.00, 0.99 × 2, 0.98, 0.52 and minority 0.23, 0.10, 0.09, 0.06, 0.04; Mn3, majority 0.99 × 3, 0.55, 0.53 and minority 0.28, 0.25, 0.13, 0.12, 0.08; Mn4, majority 0.99 × 2, 0.98, 0.91, 0.51 and minority 0.22, 0.14, 0.09, 0.06, 0.05.", "The electrons with a U may settle in several states, and this is the lowest that a search found in this cell.", "Any gap is under 0.05 eV, as the valence and conduction bands touch or nearly do. They are at most 0.04 eV apart.", "The crystal comes out as a metal with its U, which suits insulators: a U favours moments, and an order of charges or orbitals that would open a gap can be missed."]}, "run_times": {"relaxation_and_ground_state": ["The learned potential PET-OMat, first guess at the structure, which DFT may not use (18 atoms): 11 s on 4 vCPUs (AMD EPYC).", "r²SCAN+U single point, 47 runs (spin-polarised): from 7 s (18 atoms, 60 k-points) to 56 s (36 atoms, 72 k-points, light settings) on 16 vCPUs, summing to 17 min.", "r²SCAN+U single point, 6 runs (18 atoms, 32 k-points, spin-polarised, light settings): 11 to 21 s each on 4 vCPUs (Intel Xeon), summing to 96 s.", "r²SCAN+U search for the lowest filling of the orbitals, 2 runs (18 atoms, 18 k-points, spin-polarised, light settings): 20 to 29 s each on 4 vCPUs (Intel Xeon).", "r²SCAN+U relaxation, 6 runs (spin-polarised): from 28 s (18 atoms, 112 k-points, 8 steps) to 52 s (18 atoms, 245 k-points, 9 steps) on 16 vCPUs (AMD EPYC), summing to 3.7 min.", "r²SCAN+U single point with band energies, 5 runs (18 atoms, 486 k-points, spin-polarised): from 27 s (bands at 14 k-points) to 42 s (bands at 299 k-points) on 16 vCPUs (AMD EPYC), summing to 2.8 min.", "Together these used 6.4 vCPU-hours."]}}